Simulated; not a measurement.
{"subject": "Diffusion of one Cu adatom on Ge(100)-(2×1), with one H on each dimer atom", "series": ["Adatoms on Ge(100)-(2×1), with one H on each dimer atom, in which the adatom changes"], "substrate": "The cell has Ge₅₆H₂₄ and one adatom, in 11.31 × 11.31 Å at 90°, and is 26.2 Å high. The slab was cut from the bulk crystal, with 7 atomic layers and an H-capped back. The lowest 2 layers and their H are held. Its lattice constants are r²SCAN+rVV10's. The clean slab was relaxed in each semilocal method, also from one random shake, which found nothing lower by over 0.02 eV.", "method": {"r²SCAN+rVV10": "Plane-wave PAW in the DFT code, with a cutoff of 510 eV (the middle of a smooth one), 2 × 2 k-points shifted off Γ, Gaussian smearing of 0.01 eV extrapolated to zero, and a dipole correction. Spin is collinear, with a free moment. Each site and saddle is converged to 0.03 eV/Å on DFT's own forces, and each saddle's DFT curvature along its path is negative or nearly zero, unless a doubt says otherwise. Forces had an SCF tolerance of 1e-6 eV an atom, which is looser than the default. Each energy had the default, and the program's search for lower electronic states.", "rev-vdW-DF2": "Converged in the same way in the same cell, with a cutoff of 510 eV. Its points began at r²SCAN+rVV10's, and it had no search of its own for other sites or paths.", "PBEsol": "Converged in the same way in the same cell, with a cutoff of 510 eV. r²SCAN+rVV10's points didn't give its barriers, so it had a search of its own, from those paths.", "HSE06+D3(BJ)": "Single points on r²SCAN+rVV10's structures, at 510 eV, with the search for lower electronic states. D3 has its published weights, under which its coefficients can jump along a path, so the barriers are HSE06's without it. Only each route's highest saddle was repeated.", "search": "The learned potential PET-MAD-S v1.6.0, corrected to this case's 241 r²SCAN+rVV10 points, proposed the structures. From 16 unlike places it found 9 sites and traced 10 paths between sites. Exchange with the surface's atoms isn't covered. Every energy here is DFT's, but which sites a saddle joins, and the stability of each point in other directions, rest on that corrected potential. Two uncorrected potentials also relaxed starts on and between the surface's caps. DFT tried 4 proposals of theirs, which gave no site under the lowest until then. Its last rounds also let routes stop at minima beneath the surface that lie above the lowest site, and those then count among its sites.", "left_out": "The energies have no zero-point or thermal part, and no spin–orbit coupling. The cell is neutral, and the surface has no defects but those named."}, "known_errors": ["Against 87 measured barriers on flat faces, mostly of metals, r²SCAN+rVV10's median error is 26% (0.08 eV), more often too high than too low, which misses our mark of 20%. Between cases that share an adatom or a substrate and differ by over 0.1 eV, it has the right order in 169 of 186 pairs, with a mean error of 47% of the mean difference. The measurements have errors too, and those of different laboratories sometimes differ severalfold. Only 9 of them aren't on metals (Ge(001), Si(001), TiO2(110), graphene), and there the median error is 31% (0.09 eV), or 26% in PBEsol.", "Against 26 measured adsorption energies of metal atoms, nearly all on metals, r²SCAN+rVV10's median error is 26% (0.53 eV; always guessing the measured median gives 15%), and it binds too strongly in 21. That misses our mark of 10%.", "A harder search from other starts, begun on another potential, was made for 19 random cases of this sort (4 slower ones, on the less symmetric faces above all, had not ended, and may do worse). It changed 1 of 18 barriers by over 0.03 eV (+0.12 eV), and 3 more had a value in only one of the searches. Rearranged structures are only met by chance, and it met one over 0.1 eV below the usual search's lowest in 4 of those cases. In one its lowest site was 0.1 eV (3%) lower.", "Thicker or wider slabs of this sort weren't tried with an adatom."], "meanings": "An adsorption energy is from the clean slab and the free atom, and is negative where the atom binds. A barrier for hopping is the highest saddle on the lowest route that was found from the adatom's lowest site to a copy of it, less that site's energy. A structure counts as rearranged, and not as a site, if an atom of the slab has left its place, or if the adatom lies over 2 Å below where it would touch the slab from above (by covalent radii). Hydrogen isn't counted in that height, and at a site the hydrogens may have turned, and one may have left its atom, by up to 4.2 Å.", "doubts": ["Some of these results are doubtful; see the notes after them."], "energies_eV": {"barrier for hopping, in the easiest direction": {"r²SCAN+rVV10": 0.501, "rev-vdW-DF2": 0.621, "PBEsol": 0.25, "HSE06": 0.729}, "barrier for hopping, in any other direction": {"r²SCAN+rVV10": 0.658, "rev-vdW-DF2": 0.816, "PBEsol": 0.553, "HSE06": 0.729}, "adsorption energy": {"r²SCAN+rVV10": -2.014, "rev-vdW-DF2": -1.975, "PBEsol": -2.05, "HSE06+D3(BJ)": -1.584}, "adsorption energy in a structure with a surface bond to H opened": {"r²SCAN+rVV10": -1.314}, "adsorption energy in the rearranged structure": {"r²SCAN+rVV10": -2.141}}, "agreement_between_methods": ["The barrier for hopping spans 0.479 eV among these 4 methods, or 91% of their mean size.", "The adsorption energy spans 0.466 eV among these 4 methods, or 24% of their mean size.", "They agree on the sign of each energy that more than one of them gives."], "routes_in_r²SCAN+rVV10": {"barrier for hopping, in the easiest direction": "The route runs along the dimer rows. On the corrected potential the route has 2 moves, of 2.3 and 2.3 Å, and advances by (2.8, 2.8) Å. At its highest saddle it is mostly the surface's atoms that move.", "barrier for hopping, in any other direction": "The route runs across the dimer rows. On the corrected potential the route has 7 moves, of 2.3, 2.0, 2.8, 0.2, 2.8, 2.0 and 2.3 Å, and advances by (5.6, -5.7) Å. A move of under 0.3 Å is the surface's own rearrangement, such as a dimer's flip."}, "sites_and_saddles_in_r²SCAN+rVV10": {"lowest site": {"nearest_neighbours_A": "2 Ge at 2.31", "height_over_the_clean_slab's_outermost_atom_A": -0.12, "most_displaced_atom_of_the_slab": "H, by 1.61 Å, with its neighbours 1 Ge at 1.55 Å", "adatom's_Bader_charge_e": 0.02, "adatom's_Hirshfeld_moment_muB": 0.3, "cell's_moment_muB": 1.0, "highest_filled_and_lowest_empty_level_at_the_sampled_k_points_from_the_vacuum_eV": {"r²SCAN+rVV10": [-4.79, -4.48], "HSE06+D3(BJ)": [-4.93, -4.28]}, "atoms_around_the_adatom_A": "Cu 0.00 0.00 0.00; Ge 1.40 -1.41 -1.17; Ge -1.41 1.40 -1.17; H 2.34 -2.34 -0.37; H -2.34 2.34 -0.38; Ge 0.04 2.78 -2.57; Ge 2.78 0.04 -2.57; Ge -2.78 -0.04 -2.57; Ge -0.04 -2.78 -2.57"}, "saddle of the hop in the easiest direction": {"energy_over_the_lowest_site_eV": 0.501, "nearest_neighbours_A": "2 Ge at 2.36, 1 Ge at 2.51, 1 Ge at 2.52, 2 Ge at 2.59", "height_over_the_clean_slab's_outermost_atom_A": -1.22, "most_displaced_atom_of_the_slab": "H, by 0.61 Å", "adatom's_Bader_charge_e": 0.07, "adatom's_Hirshfeld_moment_muB": 0.06, "cell's_moment_muB": 1.0, "highest_filled_and_lowest_empty_level_at_the_sampled_k_points_from_the_vacuum_eV": {"HSE06+D3(BJ)": [-3.57, -3.43]}, "adatom's_rough_share_of_the_motion_along_the_path": 0.1, "atoms_around_the_adatom_A": "Cu 0.00 0.00 0.00; Ge -0.13 -2.36 -0.09; Ge -2.36 -0.14 -0.09; Ge -1.24 1.61 -1.48; Ge 1.62 -1.24 -1.47; Ge 2.50 0.68 -0.14; Ge 0.68 2.50 -0.14; Ge 0.17 0.17 -2.95; H -2.97 0.40 1.22; H 0.33 2.95 1.29; H 0.41 -2.97 1.22; H 2.95 0.33 1.29"}, "saddle of the hop in another direction": {"energy_over_the_lowest_site_eV": 0.658, "nearest_neighbours_A": "1 H at 1.82, 1 H at 2.27, 1 Ge at 2.38, 1 Ge at 2.45, 1 Ge at 2.75", "height_over_the_clean_slab's_outermost_atom_A": -0.27, "most_displaced_atom_of_the_slab": "H, by 0.47 Å", "adatom's_Bader_charge_e": 0.17, "adatom's_Hirshfeld_moment_muB": 0.23, "cell's_moment_muB": 1.0, "highest_filled_and_lowest_empty_level_at_the_sampled_k_points_from_the_vacuum_eV": {"r²SCAN+rVV10": [-3.91, -3.7], "HSE06+D3(BJ)": [-3.8, -3.45]}, "adatom's_rough_share_of_the_motion_along_the_path": 0.7, "atoms_around_the_adatom_A": "Cu 0.00 0.00 0.00; H 0.46 1.73 0.35; H -2.18 -0.58 0.30; Ge 1.00 1.80 -1.20; Ge -1.89 -1.04 -1.17; Ge -0.89 0.82 -2.47; Ge 2.73 -0.01 -1.15; Ge -0.08 -2.77 -1.10; H 3.15 -0.36 0.29; H 0.27 -3.21 0.33; Ge 1.78 -1.87 -2.41; Ge 0.45 -0.54 -3.98"}, "other site 1, beneath the surface": {"energy_over_the_lowest_site_eV": 0.048, "place": "beneath the surface", "nearest_neighbours_A": "2 Ge at 2.46, 1 Ge at 2.47, 2 Ge at 2.48, 1 Ge at 2.73", "height_over_the_clean_slab's_outermost_atom_A": -2.91, "most_displaced_atom_of_the_slab": "Ge, by 0.12 Å", "adatom's_Bader_charge_e": 0.13, "adatom's_Hirshfeld_moment_muB": 0.0, "atoms_around_the_adatom_A": "Cu 0.00 0.00 0.00; Ge -0.58 -2.38 0.25; Ge 2.38 0.58 0.25; Ge 1.37 -1.37 1.54; Ge 0.77 2.10 -1.07; Ge -2.10 -0.77 -1.07; Ge -0.64 0.64 -2.57; H 0.98 -0.98 2.97; Ge -0.73 3.56 0.25; Ge -3.57 0.73 0.25; Ge -2.58 2.58 1.51; Ge 3.63 -0.79 -1.34; Ge 0.79 -3.63 -1.34; Ge 2.19 -2.19 -2.69; Ge 0.76 -0.76 -4.04"}, "other site 2": {"energy_over_the_lowest_site_eV": 0.283, "nearest_neighbours_A": "1 H at 1.65, 1 Ge at 2.49, 1 Ge at 2.52, 1 Ge at 2.64, 1 Ge at 2.71, 1 Ge at 2.83", "height_over_the_clean_slab's_outermost_atom_A": -1.87, "most_displaced_atom_of_the_slab": "H, by 1.59 Å, with its neighbours 1 Cu at 1.65, 1 Ge at 1.78 Å", "adatom's_Bader_charge_e": 0.25, "adatom's_Hirshfeld_moment_muB": 0.09, "cell's_moment_muB": 1.0, "highest_filled_and_lowest_empty_level_at_the_sampled_k_points_from_the_vacuum_eV": {"r²SCAN+rVV10": [-4.6, -4.15]}, "atoms_around_the_adatom_A": "Cu 0.00 0.00 0.00; H -0.11 1.07 1.25; Ge 0.59 -2.29 -0.79; Ge -0.92 -0.77 -2.21; Ge -2.38 0.76 -0.88; Ge -1.21 2.34 0.63; Ge 2.49 -1.27 0.47; H 2.20 -0.93 1.94; Ge 1.97 2.07 -2.13; Ge 3.46 0.58 -0.83; Ge 0.43 3.49 -0.82; Ge 0.55 0.65 -3.60"}, "other site 3": {"energy_over_the_lowest_site_eV": 0.333, "nearest_neighbours_A": "3 Ge at 2.45, 1 Ge at 2.46, 2 Ge at 2.47", "height_over_the_clean_slab's_outermost_atom_A": -1.17, "most_displaced_atom_of_the_slab": "H, by 0.22 Å", "adatom's_Bader_charge_e": 0.05, "adatom's_Hirshfeld_moment_muB": 0.0, "atoms_around_the_adatom_A": "Cu 0.00 0.00 0.00; Ge -2.39 -0.54 -0.16; Ge -0.55 -2.39 -0.16; Ge 2.39 0.55 -0.16; Ge 0.54 2.39 -0.17; Ge 1.40 -1.40 -1.48; Ge -1.40 1.40 -1.48; Ge 0.00 0.00 -2.99; H -0.20 -2.86 1.26; H -2.86 -0.20 1.26; H 2.86 0.21 1.26; H 0.20 2.87 1.26"}, "rearranged structure": {"energy_over_the_lowest_site_eV": -0.128, "nearest_neighbours_A": "1 H at 1.68, 1 Ge at 2.29, 1 Ge at 2.34, 1 Ge at 2.62, 1 Ge at 2.63", "height_over_the_clean_slab's_outermost_atom_A": -1.2, "most_displaced_atom_of_the_slab": "Ge, by 1.86 Å, with its neighbours 1 H at 1.69, 1 Cu at 2.34, 2 Ge at 2.64 Å", "adatom's_Bader_charge_e": 0.1, "adatom's_Hirshfeld_moment_muB": 0.0, "atoms_around_the_adatom_A": "Cu 0.00 0.00 0.00; H 0.80 -0.81 1.23; Ge -1.62 1.62 -0.04; Ge 1.65 -1.65 0.04; Ge 2.16 0.51 -1.39; Ge -0.51 -2.17 -1.39; H -2.39 2.39 1.05; Ge 0.83 1.89 -2.95; Ge -1.90 -0.84 -2.95; Ge -0.54 3.29 -1.47; Ge -3.29 0.54 -1.47; Ge 3.15 2.46 -0.23; Ge -2.47 -3.15 -0.23"}, "structure with a surface bond to H opened": {"found": "Apart from the search, by a relaxation that began with the atom inside such a bond. Here one Ge–H bond has gone from 1.54 to 3.44 Å, with that H 1.49 Å from the adatom.", "nearest_neighbours_A": "1 H at 1.49, 1 Ge at 2.30", "height_over_the_clean_slab's_outermost_atom_A": 0.72, "most_displaced_atom_of_the_slab": "H, by 2.14 Å, with its neighbours 1 Cu at 1.49 Å", "adatom's_Hirshfeld_moment_muB": 0.37, "atoms_around_the_adatom_A": "Cu 0.00 0.00 0.00; H 0.89 0.68 0.98; Ge 0.47 -0.72 -2.13; H 2.90 2.46 -0.73; Ge 1.44 1.12 -3.44; H 2.63 -2.87 -0.72; Ge 2.24 -2.49 -2.16; Ge -1.40 -1.69 -3.42; H -3.02 2.77 -0.72"}}, "in_the_other_searches": {"PBEsol": {"lowest site": {"nearest_neighbours_A": "2 Ge at 2.25", "size_of_the_adatom's_moment_muB": 0.0}, "saddle of the easiest hop": {"nearest_neighbours_A": "2 Ge at 2.36, 2 Ge at 2.53, 2 Ge at 2.62", "size_of_the_adatom's_moment_muB": 0.04}}}, "clean_surface": {"band_edges_on_a_Γ_centred_2x2_mesh_from_the_vacuum_eV": {"r²SCAN+rVV10": [-4.9, -3.54], "HSE06+D3(BJ)": [-5.07, -3.34]}, "the_same_at_the_k_points_of_the_adatom's_runs,_which_can_miss_the_edges": {"r²SCAN+rVV10": [-4.93, -3.54], "HSE06+D3(BJ)": [-5.11, -3.32]}}, "free_atom": {"moment_muB": {"r²SCAN+rVV10": 1.0, "rev-vdW-DF2": 1.0, "PBEsol": 1.0, "HSE06+D3(BJ)": 1.0}}, "notes_on_the_results": {"doubts": ["The search's lowest site opens no bond of the surface's caps. A separate start, with the atom inside one of the surface's bonds to H, ended with one Ge–H bond open, 0.70 eV higher in r²SCAN+rVV10. That is only a local minimum, and other such structures, which can be far lower, weren't sought.", "r²SCAN+rVV10 converged on a lower saddle than the one given, which the search's last paths don't include, so it may have missed a lower route.", "The search met a structure in which the atom has gone beneath the surface, or displaced or reacted with its atoms, and which is 0.13 eV lower in r²SCAN+rVV10 and 0.34 eV lower in PBEsol. So any barriers are those of a metastable adatom, and the barrier to that structure, which wasn't calculated, may be lower.", "In r²SCAN+rVV10 a path between sites that is lower than the hop leads down into a rearranged structure, on the corrected potential. It wasn't counted as a hop, so the atom may well sink or react before it hops, and no rates are given.", "The separate search in PBEsol gave a lower barrier for hopping in any other direction. Its saddle isn't quite r²SCAN+rVV10's, so the difference may be a missed path's, and not the functional's.", "In r²SCAN+rVV10 the other site 1, beneath the surface, other site 3 and rearranged structure have partly filled or nearly touching levels, so the energy and moment there may depend on the cell and the k-mesh, and no polaron was sought.", "For the saddle of the hop in the easiest direction and saddle of the hop in another direction, the program warned in HSE06+D3(BJ) of changed filling.", "For the saddle of the hop in the easiest direction and saddle of the hop in another direction, the program warned in HSE06+D3(BJ) that the gap may close between the k-points."]}, "run_times": ["r²SCAN+rVV10 relaxation of a clean slab (80 atoms): 104 s on 16 vCPUs (AMD EPYC).", "search for sites and paths on the learned potential PET-MAD-S v1.6.0 (81 atoms): 349 s on 8 vCPUs (Intel Xeon).", "r²SCAN+rVV10 single points that steer the search in the DFT code, 44 runs (81 atoms): 50 to 394 s each on 16 vCPUs (AMD EPYC, AMD EPYC 9755, Intel Xeon, Intel Xeon 6975P-C).", "search for sites and paths on the learned potential PET-MAD-S v1.6.0, corrected to the DFT points so far, 17 runs (81 atoms): 263 to 2,599 s each on 8 vCPUs (AMD EPYC, Intel Xeon).", "r²SCAN+rVV10 points that settle a minimum, and its search for lower states, in the DFT code, 16 runs (81 atoms): 239 to 1,754 s each on 16 vCPUs (AMD EPYC, AMD EPYC 9755, Intel Xeon).", "r²SCAN+rVV10 points that settle a saddle, and its search for lower states, in the DFT code, 16 runs (81 atoms): 400 to 4,519 s each on 16 vCPUs (AMD EPYC, AMD EPYC 9755, Intel Xeon, Intel Xeon 6975P-C).", "search for sites and paths on the learned potential PET-MAD-S v1.6.0, corrected to the DFT points so far, 4 runs (81 atoms): 357 to 2,275 s each on 16 vCPUs (AMD EPYC).", "search for sites between the caps, on the learned potential PET-MAD-S v1.6.0 (81 atoms): 62 s on 16 vCPUs (AMD EPYC).", "search for sites between the caps, on the learned potential PET-OMat-S v1.0.0 (81 atoms): 49 s on 16 vCPUs (AMD EPYC).", "r²SCAN+rVV10 single point of a clean slab, with the search for lower states, in the DFT code (80 atoms): 138 s on 16 vCPUs (AMD EPYC).", "r²SCAN+rVV10 states of a free atom in the DFT code (1 atoms): 30 s on 8 vCPUs (AMD EPYC).", "r²SCAN+rVV10 single point of a clean slab, for its band edges, in the DFT code (80 atoms): 9 s on one H200.", "r²SCAN+rVV10 points that settle a minimum, and its search for lower states, in the DFT code (81 atoms): 61 s on one H100.", "rev-vdW-DF2 relaxation of a clean slab, 2 runs (80 atoms): 44 to 374 s each on 16 vCPUs (AMD EPYC 9755, Intel Xeon 6975P-C).", "rev-vdW-DF2 points that settle a minimum, and its search for lower states, in the DFT code (81 atoms): 73 s on one H100.", "PBEsol relaxation of a clean slab, 2 runs (80 atoms): 28 to 129 s each on 16 vCPUs (Intel Xeon).", "PBEsol points that settle a minimum, and its search for lower states, in the DFT code, 5 runs (81 atoms): 30 to 70 s each on one H100.", "r²SCAN+rVV10 single points for the adatom's vibrations in the DFT code, 2 runs (81 atoms): 496 to 514 s each on 16 vCPUs (AMD EPYC, Intel Xeon 6975P-C).", "rev-vdW-DF2 single point of a clean slab, with the search for lower states, in the DFT code (80 atoms): 160 s on 16 vCPUs (AMD EPYC).", "rev-vdW-DF2 states of a free atom in the DFT code (1 atoms): 20 s on 8 vCPUs (AMD EPYC).", "rev-vdW-DF2 points that settle a saddle, and its search for lower states, in the DFT code, 3 runs (81 atoms): 296 to 743 s each on 16 vCPUs (AMD EPYC, Intel Xeon 6975P-C).", "rev-vdW-DF2 points that settle a minimum, and its search for lower states, in the DFT code, 3 runs (81 atoms): 273 to 689 s each on 16 vCPUs (AMD EPYC, AMD EPYC 9755, Intel Xeon 6975P-C).", "PBEsol single point of a clean slab, with the search for lower states, in the DFT code (80 atoms): 98 s on 16 vCPUs (Intel Xeon).", "PBEsol states of a free atom in the DFT code (1 atoms): 11 s on 8 vCPUs (AMD EPYC).", "PBEsol points that settle a saddle, and its search for lower states, in the DFT code, 3 runs (81 atoms): 332 to 2,273 s each on 16 vCPUs (AMD EPYC, Intel Xeon 6975P-C).", "PBEsol points that settle a minimum, and its search for lower states, in the DFT code, 3 runs (81 atoms): 315 to 745 s each on 16 vCPUs (Intel Xeon, Intel Xeon 6975P-C, Intel Xeon Platinum 8488C).", "PBEsol single points that steer the search in the DFT code, 8 runs (81 atoms): 103 to 213 s each on 16 vCPUs (AMD EPYC 9755, Intel Xeon 6975P-C).", "PBEsol single points that steer the search in the DFT code, 2 runs (81 atoms): 10 to 12 s each on one H100.", "PBEsol points that settle a saddle, and its search for lower states, in the DFT code, 6 runs (81 atoms): 32 to 107 s each on one H100.", "HSE06+D3(BJ) single point of a clean slab, with the search for lower states, in the DFT code (80 atoms): 1,901 s on 32 vCPUs (AMD EPYC 9755).", "HSE06+D3(BJ) states of a free atom in the DFT code (1 atoms): 29 s on 8 vCPUs (AMD EPYC).", "HSE06+D3(BJ) single point of a clean slab, for its band edges, in the DFT code (80 atoms): 112 s on 32 vCPUs (AMD EPYC 9755).", "HSE06+D3(BJ) single points, with the search for lower states, in the DFT code (81 atoms): 157 s on one H100."]}